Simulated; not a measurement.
{"formula": "BaHfSe3", "space_group": "P-1", "property": "spin–orbit splittings at the band edges", "method": {"name": "r²SCAN with spin–orbit coupling", "program": "dft", "known_error": "In our tests on 11 semiconductors with no atom heavier than tellurium, r²SCAN's split-off energies were typically 5% under the measured ones (in Carrier and Wei, arXiv:cond-mat/0403409), while its gaps are usually too narrow, and its spin splittings have had only one test against measurement (Sakano et al., arXiv:1205.3005)."}, "notes": ["The bands, and so the gap, were made self-consistent with spin–orbit coupling, with no atom moved.", "The crystal has an inversion, which with time reversal keeps every level twofold, so no band's spins are split.", "The remaining notes are on the crystal's structure and ground state.", "The ground state's two gaps alone don't show whether spin–orbit coupling has inverted the bands.", "With spin–orbit coupling a gap in r²SCAN+rVV10 is usually too narrow, unless the bands are inverted, so it needn't be nearer the real one than the gap without."], "caution": "Some of these results are doubtful; see the notes after them.", "structure": {"cell": {"a": 6.475, "b": 7.171, "c": 7.162, "alpha": 60.03, "beta": 80.44, "gamma": 89.01}, "sites": [["Ba", "2i", 0.2334, 0.6599, 0.6715], ["Hf", "1a", 0, 0, 0], ["Hf", "1d", 0.5, 0, 0], ["Se", "2i", 0.2118, 0.148, 0.1935], ["Se", "2i", 0.2265, 0.6579, 0.1565], ["Se", "2i", 0.3099, 0.188, 0.6546]], "relaxed_in": "r²SCAN+rVV10", "starting_structure": "a calculated one from the Alexandria database"}, "values": {"r²SCAN_gap_without_the_coupling_eV": 0.29, "r²SCAN_gap_with_the_coupling_eV": 0.15, "valence_top_at": "Γ", "conduction_bottom_at": "Γ", "valence_spin_splitting_meV": 0, "valence_spin_splitting_coefficient_α_eV_Å": 0, "conduction_spin_splitting_meV": 0, "conduction_spin_splitting_coefficient_α_eV_Å": 0}, "ground_state": {"method": "r²SCAN+rVV10", "program": "dft", "energy_above_hull_meV_per_atom": 43, "magnetic_order": "none"}, "notes_on_the_results": {"notes": ["In so narrow a gap the coupling may have inverted the bands, which this calculation doesn't check.", "Without the coupling, the valence edge at Γ has three levels within 247 meV. With it, the second pair of levels there lies 229 meV lower than the first, and the third 397 meV lower. The closest fit to one threefold level has a split-off energy of 224 meV. That doesn't count as a value, since the fit misses one of the levels by 76 meV.", "Without the coupling, the conduction edge isn't a threefold level that lies clear of the other bands, so it gets no split-off energy.", "The remaining notes are on the crystal's structure and ground state.", "The crystal lies 43 meV per atom above another structure of this formula, one from our own calculations in space group Pnma.", "In r²SCAN+rVV10, a gap as narrow as this crystal's is often half the real one, or less."]}, "run_times": {"this_property": ["r²SCAN single point (10 atoms, 36 k-points): 13 s on 4 vCPUs (AMD EPYC).", "r²SCAN single point (10 atoms, 150 k-points): 14 s on 16 vCPUs (AMD EPYC).", "r²SCAN single point with band energies (10 atoms, 96 k-points, bands at 258 k-points): 20 s on 16 vCPUs (AMD EPYC).", "r²SCAN single point with band energies (10 atoms, 96 k-points, bands at 7 k-points): 23 s on 4 vCPUs (AMD EPYC).", "r²SCAN+SOC single point with band energies (10 atoms, 60 k-points, with a search for the band edges over many further k-points): 27 s on 16 vCPUs (AMD EPYC).", "Together these used 19 vCPU-minutes."]}}